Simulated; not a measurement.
{"formula": "YVO4", "space_group": "I4_1/amd", "property": "the optical frequencies, with the atoms that move in each", "method": {"name": "lattice dynamics at Γ, starting from the crystal as relaxed in r²SCAN+D3", "program": "our DFT code", "run_in": "r²SCAN+D3", "as_run": ["Our DFT code calculated the vibrations at Γ by perturbation theory in r²SCAN+D3, for the relaxed crystal."], "in_general": "The harmonic frequencies at the zone centre of the primitive cell are calculated in the ground state's own method and magnetic order, for a metal or an insulator. They leave out the longitudinal shift, anharmonicity and the rest of the zone, so they can't show that a crystal is stable. Against 15 or more crystals' measurements, r²SCAN's and HSE06's highest frequency was typically 2 or 3% off, more if soft. Our DFT code gives the force constants, or VASP the forces on displaced atoms, from which our own scripts take them. The scripts impose the crystal's symmetry and the acoustic sum rule, and find the modes."}, "notes": ["Our DFT code calculated the vibrations at Γ by perturbation theory in r²SCAN+D3, for the relaxed crystal."], "values": {"lowest_optical_vibration_at_Γ_in_cm⁻¹": 85, "highest_vibration_at_Γ_without_the_longitudinal_shift_in_cm⁻¹": 921}, "structure": {"origin_choice": 2, "cell": {"a": 7.107, "c": 6.273}, "sites": [["Y", "4a", 0, 0.75, 0.125], ["V", "4b", 0, 0.25, 0.375], ["O", "16h", 0, 0.0656, 0.2013]], "relaxed_in": "r²SCAN+D3", "starting_structure": "a measured one from the Crystallography Open Database"}, "notes_on_the_results": {"notes": ["Optical vibrations at Γ in cm⁻¹, each with the element that has the largest share of its kinetic energy: 85 (100% O), 138 (×2, 41% Y), 160 (85% Y), 164 (×2, 70% O), 178 (100% O), 200 (×2, 41% O), 236 (52% Y), 264 (×2, 44% O), 264 (100% O), 266 (×2, 81% O), 269 (48% O), 312 (×2, 78% O), 349 (100% O), 384 (100% O), 391 (×2, 87% O), 455 (65% O), 458 (100% O), 492 (79% O), 799 (×2, 68% O), 828 (62% O), 836 (68% O), 855 (×2, 70% O), 904 (100% O), 921 (100% O). In a polar crystal these are the transverse frequencies.", "Each element's frequency in cm⁻¹, if one of its atoms moved in every primitive cell, all in step, with the other atoms held, as a root mean square over sites and directions: Y 188, V 518 and O 505. The root mean square of all the frequencies at Γ, with the three acoustic ones as zero, is 469 cm⁻¹."]}, "run_times": {"this_calculation": ["Our DFT code, r²SCAN+D3 DFPT Γ-point phonons with their ground state (12 atoms, 4×4×4 k-mesh): 49 s on 16 vCPUs (AMD EPYC)."]}}